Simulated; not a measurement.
{"formula": "Sc2Ru5P3", "space_group": "Cmc2_1", "property": "Bader charges", "method": {"name": "r²SCAN, with Bader's analysis of the density", "program": "our DFT code", "known_error": "In our tests on over 100 crystals, our DFT code's and VASP's mean charges of an element differed by 0.01 e in the median, and by about 0.3 e at most, in perchlorates, where our DFT code's match a calculation with all the electrons."}, "notes": ["Sites are numbered by element in the order of the structure's list, and are given only where an element's atoms differ by 0.05 e or more.", "A Bader charge is not an oxidation state: in a salt it's usually smaller, and in an alloy it also counts how the atoms share the space.", "Our own script averages the atoms' charges, and gives any maximum of the density on a bond between two like atoms of a non-metal or metalloid to those atoms.", "Electrons between the atoms, as in an electride, count as an atom's unless the density has a maximum there."], "structure": {"cell": {"a": 3.971, "b": 23.118, "c": 6.164}, "sites": [["Sc", "4a", 0, 0.0205, 0], ["Sc", "4a", 0, 0.327, 0.0198], ["Ru", "4a", 0, 0.0962, 0.3551], ["Ru", "4a", 0, 0.2064, 0.8156], ["Ru", "4a", 0, 0.2076, 0.2412], ["Ru", "4a", 0, 0.3697, 0.5378], ["Ru", "4a", 0, 0.4436, 0.1594], ["P", "4a", 0, 0.1085, 0.7376], ["P", "4a", 0, 0.2716, 0.5289], ["P", "4a", 0, 0.4566, 0.7856]], "relaxed_in": "r²SCAN", "starting_structure": "a calculated one from the Alexandria database"}, "values": {"mean_charges_e": {"Sc": 1.57, "Ru": -0.3, "P": -0.54}, "charges_of_unlike_sites_e": {"Ru1": -0.38, "Ru2": -0.26, "Ru3": -0.31, "Ru4": -0.11, "Ru5": -0.47, "P1": -0.62, "P2": -0.31, "P3": -0.7}, "mean_basin_volumes_Å3": {"Sc": 9.8, "Ru": 15.9, "P": 14.1}}, "ground_state": {"method": "r²SCAN", "program": "our DFT code", "energy_above_hull_meV_per_atom": 76, "magnetic_order": "none"}, "run_times": {"this_property": ["Our DFT code, r²SCAN single point with Bader charges (20 atoms, 360 k-points): 69 s on 16 vCPUs (Intel Xeon)."]}}